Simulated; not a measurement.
{"material": "amorphous Al₀.₈Be₀.₂O₁.₄ on GaN", "family": "amorphous insulators on GaN and silicon carbide", "design": {"channel": "GaN", "host": "Al", "guest": "Be", "share": 0.2, "nitrogen": 0}, "what": "one cell of amorphous Al₀.₈Be₀.₂O₁.₄", "formula": "Al44Be11O77", "method": "Quenched from the melt with the learned potential PET-MAD, which also gave the vibrations, and relaxed with its cell in r²SCAN (our DFT code). The gap with vibrations is from one snapshot, so its difference from the gap at rest is noisy. A gap is at Γ. It passes over one filled level for every 20 anions, and up to as many empty ones that are spread over fewer than ten atoms. Our DFT code is version 0.2.0, and VASP is version 6.6.1, in our patched build r10. PET-MAD gives forces in two ways, as the gradient of its energy and by a quicker direct prediction, which needn't agree with it. This cell was quenched with the gradient, and the glasses in the method's own check against measurements with the direct forces. The optical permittivity is from r²SCAN in VASP.", "check_against_measurements": {"summary": "Barriers for holes were compared with 18 photoemission values from three groups, mostly of simple oxides on GaN. A change of insulator within one group's values was 0.63 eV off, against 1.03 eV for predicting no change, but among the metal oxides alone it was hardly better than predicting no change. Barriers for electrons failed the same check (1.6 eV off, no better than no change), and oxynitrides, the interface's own dipole and the other properties are unchecked.", "properties": {"barrier for holes": {"bar": "missed, with an error in a change of 0.63 eV, where 0.5 was allowed and predicting no change gives 1.03", "least_change_taken_as_resolved": "0.65 eV"}}, "failed": {"barrier for electrons": "an error in a change of 1.63 eV, against a bar of 0.50 and 1.60 for predicting no change"}}, "known_limit": "Against 12 measured cases on GaN and SiC, ten of this method's conduction edges were within about 0.8 eV, as often high as low. MgO's was about 3 eV too low, and that of an oxide of Al and Ti 1.5 eV too high. So a change in the barrier for electrons between insulators was no better than predicting none.", "caveats": ["By our own rule, a cell is partly crystallised if its cations' strongest Bragg peak is over half a perfect crystal's. Glassy ones have 0.15 to 0.4 of it, and some lie between.", "The hybrid's gaps of these glasses can miss those of real films by about 2 eV either way. Silica's is 9.9 eV against a measured 8.9 (Afanas'ev and Stesmans, 2000), and MgO's barriers on GaN are 2.3 eV for holes and 0.1 for electrons, against a measured 1.2 and 2.8 (Supardan and colleagues, 2019)."], "quench_ps": 14.1, "partly_crystallised": false, "density_g_cm3": 2.896, "optical_permittivity_zz": 2.683, "gap_ev": {"r2scan": 4.549, "hse06": 5.648, "dielectric_dependent_pbe0": 7.629, "dielectric_dependent_pbe0_with_vibrations": 7.194}, "cations": {"Al": {"anions_around": 4.5, "median_bond_angstrom": 1.802}, "Be": {"anions_around": 3.636, "median_bond_angstrom": 1.625}}, "largest_force_left_ev_angstrom": 0.057, "structure_from_learned_potential": {"lattice_angstrom": [[11.318, 0.0, 0.0], [0.0, 11.318, 0.0], [0.0, 0.0, 11.318]], "sites_fractional": [["O", 0.3933, 0.6084, 0.2497], ["Al", 0.7241, 0.4834, 0.7813], ["Al", 0.4123, 0.8044, 0.7995], ["Be", 0.9317, 0.1435, 0.4732], ["O", 0.5081, 0.2123, 0.4058], ["O", 0.0704, 0.1508, 0.1728], ["O", 0.3055, 0.0715, 0.5075], ["O", 0.3637, 0.5359, 0.6736], ["Al", 0.5566, 0.1697, 0.0184], ["O", 0.0365, 0.3588, 0.255], ["Al", 0.2333, 0.519, 0.3963], ["O", 0.5031, 0.9911, 0.5514], ["O", 0.6358, 0.1383, 0.6496], ["Be", 0.2444, 0.092, 0.3917], ["O", 0.7475, 0.9853, 0.759], ["O", 0.8574, 0.2015, 0.5817], ["O", 0.1281, 0.898, 0.5754], ["Be", 0.0037, 0.718, 0.0737], ["Al", 0.9024, 0.3257, 0.7354], ["O", 0.7069, 0.5803, 0.662], ["O", 0.9356, 0.4189, 0.5953], ["O", 0.4677, 0.8736, 0.1282], ["Be", 0.8071, 0.3385, 0.5547], ["O", 0.9, 0.2464, 0.0825], ["O", 0.833, 0.8807, 0.9649], ["Al", 0.4891, 0.3699, 0.3964], ["O", 0.0692, 0.2089, 0.4826], ["O", 0.2229, 0.643, 0.0261], ["Al", 0.055, 0.9321, 0.4381], ["Al", 0.7566, 0.7287, 0.6151], ["Al", 0.8527, 0.2934, 0.2296], ["Al", 0.0495, 0.7804, 0.6538], ["O", 0.7827, 0.7601, 0.7794], ["O", 0.2436, 0.1999, 0.3064], ["Al", 0.2255, 0.1477, 0.1598], ["O", 0.6884, 0.535, 0.9218], ["Al", 0.9789, 0.5131, 0.2367], ["Al", 0.1793, 0.3286, 0.7822], ["O", 0.4671, 0.3078, 0.0396], ["Al", 0.3299, 0.3283, 0.9795], ["O", 0.2117, 0.2848, 0.0746], ["O", 0.2802, 0.2396, 0.8599], ["Al", 0.908, 0.7843, 0.8692], ["Al", 0.3842, 0.7356, 0.3516], ["Al", 0.4506, 0.1365, 0.5349], ["O", 0.4727, 0.6573, 0.8331], ["O", 0.6196, 0.6863, 0.2056], ["Be", 0.7142, 0.4034, 0.3189], ["O", 0.3147, 0.8557, 0.9226], ["Al", 0.2543, 0.6438, 0.1774], ["O", 0.123, 0.4578, 0.8624], ["O", 0.0482, 0.2747, 0.7254], ["O", 0.9454, 0.6617, 0.1774], ["Al", 0.576, 0.4117, 0.9689], ["O", 0.1149, 0.4618, 0.4786], ["Al", 0.6117, 0.9716, 0.6669], ["Be", 0.5885, 0.92, 0.4649], ["Al", 0.1721, 0.7817, 0.9244], ["Al", 0.7836, 0.9626, 0.088], ["Al", 0.532, 0.5607, 0.1991], ["O", 0.0449, 0.824, 0.3255], ["Al", 0.3636, 0.9434, 0.042], ["O", 0.4417, 0.2595, 0.6348], ["O", 0.3043, 0.6523, 0.4625], ["O", 0.2697, 0.7854, 0.2495], ["O", 0.675, 0.2973, 0.9957], ["O", 0.1588, 0.9988, 0.3436], ["O", 0.879, 0.4498, 0.83], ["O", 0.6736, 0.8579, 0.5703], ["Al", 0.237, 0.5607, 0.8955], ["Al", 0.284, 0.9529, 0.6147], ["O", 0.7096, 0.2603, 0.2746], ["O", 0.6704, 0.901, 0.1687], ["O", 0.7315, 0.3486, 0.6898], ["O", 0.5168, 0.5394, 0.0485], ["Al", 0.6184, 0.1433, 0.312], ["O", 0.9509, 0.5919, 0.3853], ["O", 0.2462, 0.9974, 0.1302], ["O", 0.7129, 0.08, 0.0094], ["O", 0.5496, 0.4203, 0.801], ["O", 0.9748, 0.6636, 0.9463], ["O", 0.6244, 0.7812, 0.9791], ["O", 0.3293, 0.0253, 0.7401], ["O", 0.8756, 0.9949, 0.207], ["O", 0.8015, 0.8161, 0.3461], ["Al", 0.1546, 0.8879, 0.2173], ["O", 0.5756, 0.4456, 0.2919], ["Al", 0.084, 0.2327, 0.3304], ["O", 0.7396, 0.4032, 0.4578], ["Al", 0.2771, 0.6605, 0.6283], ["Al", 0.6584, 0.5168, 0.5269], ["O", 0.1619, 0.5532, 0.26], ["O", 0.6853, 0.6508, 0.4592], ["O", 0.2297, 0.6837, 0.8057], ["O", 0.0105, 0.4558, 0.0673], ["Al", 0.3726, 0.4015, 0.5902], ["O", 0.6746, 0.0131, 0.3809], ["O", 0.0948, 0.8232, 0.0699], ["O", 0.5241, 0.4414, 0.5327], ["O", 0.3495, 0.4601, 0.8977], ["O", 0.5468, 0.8914, 0.79], ["Be", 0.4402, 0.5218, 0.7909], ["Al", 0.0528, 0.3098, 0.104], ["Al", 0.9835, 0.508, 0.9266], ["O", 0.2304, 0.3525, 0.6398], ["Al", 0.5773, 0.2731, 0.7222], ["O", 0.5321, 0.1853, 0.8468], ["Al", 0.999, 0.5649, 0.5313], ["Al", 0.7833, 0.1235, 0.701], ["Al", 0.3873, 0.1243, 0.8369], ["O", 0.8461, 0.2017, 0.8242], ["O", 0.1195, 0.6481, 0.6098], ["O", 0.5175, 0.8151, 0.3825], ["Al", 0.9251, 0.7285, 0.3165], ["Al", 0.6601, 0.7486, 0.3432], ["O", 0.8275, 0.4447, 0.2419], ["O", 0.3414, 0.8065, 0.6533], ["Al", 0.6956, 0.8698, 0.8613], ["O", 0.0457, 0.8265, 0.8058], ["Be", 0.5954, 0.7993, 0.1152], ["Be", 0.8105, 0.9594, 0.3546], ["Be", 0.5544, 0.9692, 0.1733], ["O", 0.9169, 0.7162, 0.5902], ["Al", 0.5806, 0.6414, 0.9437], ["Al", 0.7953, 0.2077, 0.971], ["O", 0.4152, 0.0772, 0.9863], ["O", 0.546, 0.1046, 0.1769], ["Be", 0.9524, 0.0986, 0.2204], ["Al", 0.0858, 0.3358, 0.5728], ["O", 0.919, 0.0026, 0.4527], ["O", 0.9232, 0.1855, 0.3259], ["O", 0.3393, 0.4055, 0.4266]]}, "structure_after_r2scan": {"lattice_angstrom": [[11.221, -0.161, -0.101], [-0.161, 11.382, 0.117], [-0.101, 0.117, 11.309]], "sites_fractional": [["O", 0.3905, 0.6094, 0.248], ["Al", 0.7201, 0.482, 0.7836], ["Al", 0.4059, 0.7972, 0.8031], ["Be", 0.928, 0.1423, 0.4718], ["O", 0.5114, 0.2116, 0.4089], ["O", 0.0707, 0.1548, 0.1774], ["O", 0.3119, 0.076, 0.5106], ["O", 0.3671, 0.5376, 0.6703], ["Al", 0.5573, 0.1687, 0.0187], ["O", 0.037, 0.3599, 0.2572], ["Al", 0.2315, 0.5186, 0.3955], ["O", 0.5005, 0.982, 0.5457], ["O", 0.6188, 0.1385, 0.6437], ["Be", 0.2519, 0.0944, 0.3937], ["O", 0.7406, 0.9889, 0.7549], ["O", 0.8474, 0.1999, 0.5743], ["O", 0.132, 0.8968, 0.5744], ["Be", 0.0012, 0.7187, 0.0736], ["Al", 0.8995, 0.3298, 0.7385], ["O", 0.7091, 0.5787, 0.6625], ["O", 0.9332, 0.4182, 0.5964], ["O", 0.4678, 0.8733, 0.1267], ["Be", 0.8072, 0.3372, 0.5506], ["O", 0.9016, 0.2489, 0.0818], ["O", 0.8369, 0.884, 0.9621], ["Al", 0.4866, 0.367, 0.3986], ["O", 0.0658, 0.2113, 0.485], ["O", 0.2234, 0.6406, 0.025], ["Al", 0.0578, 0.9329, 0.4371], ["Al", 0.7571, 0.7279, 0.6142], ["Al", 0.8528, 0.2956, 0.2279], ["Al", 0.0536, 0.7782, 0.6538], ["O", 0.7812, 0.7643, 0.7782], ["O", 0.246, 0.2033, 0.3092], ["Al", 0.2251, 0.1492, 0.1636], ["O", 0.6918, 0.5357, 0.9243], ["Al", 0.9805, 0.5156, 0.2382], ["Al", 0.1777, 0.3305, 0.7856], ["O", 0.4691, 0.3048, 0.0399], ["Al", 0.3311, 0.3255, 0.9789], ["O", 0.2131, 0.287, 0.0759], ["O", 0.2779, 0.2365, 0.8609], ["Al", 0.9087, 0.787, 0.8681], ["Al", 0.3851, 0.7352, 0.3492], ["Al", 0.4646, 0.1351, 0.5452], ["O", 0.4732, 0.6543, 0.8367], ["O", 0.6181, 0.6859, 0.2056], ["Be", 0.713, 0.4018, 0.3163], ["O", 0.314, 0.8557, 0.9242], ["Al", 0.2505, 0.6474, 0.1764], ["O", 0.1197, 0.459, 0.8626], ["O", 0.0436, 0.276, 0.7281], ["O", 0.9418, 0.6631, 0.1777], ["Al", 0.58, 0.4109, 0.974], ["O", 0.1131, 0.4631, 0.4803], ["Al", 0.6063, 0.9602, 0.6639], ["Be", 0.5892, 0.9175, 0.4615], ["Al", 0.1718, 0.7785, 0.9242], ["Al", 0.7865, 0.9618, 0.0852], ["Al", 0.5284, 0.5597, 0.1999], ["O", 0.0458, 0.8257, 0.3255], ["Al", 0.3615, 0.9445, 0.0427], ["O", 0.4372, 0.2623, 0.6355], ["O", 0.3049, 0.6512, 0.4602], ["O", 0.2699, 0.7863, 0.2488], ["O", 0.6782, 0.2971, 0.9986], ["O", 0.166, 0.9988, 0.3445], ["O", 0.8762, 0.4497, 0.832], ["O", 0.6736, 0.8546, 0.569], ["Al", 0.2391, 0.56, 0.8964], ["Al", 0.2915, 0.9526, 0.612], ["O", 0.7085, 0.262, 0.2738], ["O", 0.6726, 0.9003, 0.1676], ["O", 0.7272, 0.3472, 0.6901], ["O", 0.5187, 0.5351, 0.0499], ["Al", 0.6174, 0.1435, 0.3137], ["O", 0.9503, 0.5931, 0.3863], ["O", 0.2464, 0.0012, 0.1304], ["O", 0.7125, 0.0789, 0.0084], ["O", 0.5511, 0.422, 0.8028], ["O", 0.9725, 0.6646, 0.9463], ["O", 0.6272, 0.7801, 0.9807], ["O", 0.3363, 0.0245, 0.7379], ["O", 0.88, 0.9934, 0.2051], ["O", 0.8035, 0.8162, 0.3459], ["Al", 0.1562, 0.889, 0.2187], ["O", 0.5719, 0.4434, 0.2913], ["Al", 0.0859, 0.2342, 0.3331], ["O", 0.7382, 0.4046, 0.456], ["Al", 0.2807, 0.6601, 0.6233], ["Al", 0.6608, 0.5157, 0.5264], ["O", 0.1564, 0.5567, 0.2604], ["O", 0.6858, 0.6508, 0.4594], ["O", 0.2362, 0.6849, 0.807], ["O", 0.013, 0.4598, 0.0698], ["Al", 0.3712, 0.4027, 0.5901], ["O", 0.6761, 0.0128, 0.3794], ["O", 0.0983, 0.8199, 0.0701], ["O", 0.5243, 0.4407, 0.5326], ["O", 0.347, 0.4567, 0.8942], ["O", 0.5444, 0.8835, 0.7895], ["Be", 0.4412, 0.5222, 0.7904], ["Al", 0.0555, 0.3147, 0.1067], ["Al", 0.9826, 0.5102, 0.9285], ["O", 0.2284, 0.3555, 0.6436], ["Al", 0.5731, 0.2779, 0.7224], ["O", 0.5341, 0.1889, 0.8472], ["Al", 0.9998, 0.5647, 0.5319], ["Al", 0.7709, 0.129, 0.6969], ["Al", 0.3868, 0.1257, 0.8355], ["O", 0.8394, 0.2027, 0.8221], ["O", 0.1213, 0.6475, 0.6107], ["O", 0.5204, 0.8139, 0.379], ["Al", 0.9242, 0.7284, 0.3159], ["Al", 0.6606, 0.748, 0.3422], ["O", 0.8283, 0.4451, 0.2404], ["O", 0.3432, 0.8055, 0.6516], ["Al", 0.695, 0.8698, 0.8598], ["O", 0.0498, 0.8239, 0.8053], ["Be", 0.5942, 0.7996, 0.1145], ["Be", 0.8124, 0.9586, 0.3541], ["Be", 0.5577, 0.9676, 0.1743], ["O", 0.9176, 0.715, 0.5919], ["Al", 0.5847, 0.6397, 0.9464], ["Al", 0.7951, 0.2081, 0.9702], ["O", 0.4173, 0.076, 0.984], ["O", 0.5468, 0.1019, 0.1777], ["Be", 0.9512, 0.1015, 0.2211], ["Al", 0.0832, 0.3361, 0.575], ["O", 0.9221, 0.0021, 0.4508], ["O", 0.9201, 0.1851, 0.3246], ["O", 0.3364, 0.4063, 0.426]]}, "run_times": ["r²SCAN and HSE06 on the channel's crystal in our DFT code (4 atoms): 11 s on 16 vCPUs (Intel Xeon).", "melt and quench of the insulator on the channel with PET-MAD, 10 runs (309 atoms): 724 to 2,104 s each on 16 vCPUs (AMD EPYC, Intel Xeon).", "r²SCAN relaxation of the stack in our DFT code, 10 runs (399 atoms): 314 to 657 s each on 16 vCPUs (AMD EPYC, Intel Xeon).", "melt, quench and vibrations of the glass with PET-MAD, on its energy's gradient, 6 runs (132 atoms): 3,872 to 4,116 s each on 4 vCPUs (Intel Xeon).", "r²SCAN relaxation of the glass in our DFT code, 6 runs (132 atoms): 118 to 235 s each on 16 vCPUs (AMD EPYC).", "levels of the glass in our DFT code, once with HSE06 and twice with dielectric-dependent PBE0, 6 runs (132 atoms): 149 to 251 s each on 16 vCPUs (AMD EPYC, Intel Xeon)."]}